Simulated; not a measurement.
{"formula": "Y3Sc3NiTe2", "space_group": "P-62m", "property": "plasma frequency and Fermi velocity", "method": {"name": "r²SCAN", "program": "The DFT code and BoltzTraP2 26.3.1", "known_error": "In our tests on 28 metals, its plasma frequencies missed the measured ones by 13% in the median and were mostly too high, most of all in the magnets Fe and FeSn, at 1.7 and 2.6 times the measured."}, "notes": ["BoltzTraP2 interpolated the bands from 108 irreducible k-points. The sums over the Fermi surface are at 300 K, without spin–orbit coupling. The plasma frequency is Drude's, unscreened. All electrons are taken to have one mean free path λ, which isn't calculated. Correlations that make electrons heavier are left out.", "These are the figures of the magnetic order that is given, and can change much with that order."], "caution": "The crystal's structure or ground state is in some doubt; see the notes after the results.", "values": {"plasma_frequency_eV": 2.02, "rms_fermi_velocity_1e5_m_per_s": 1.86, "resistivity_times_mean_free_path_1e-16_ohm_m2": 25.7, "lowest_plasma_frequency_eV": 1.44, "highest_plasma_frequency_eV": 2.85, "resistivity_times_mean_free_path_along_best_axis_1e-16_ohm_m2": 14.2, "resistivity_times_mean_free_path_along_worst_axis_1e-16_ohm_m2": 43.4, "spin_polarisation_of_current_percent": 33}, "structure": {"cell": {"a": 7.972, "c": 3.969}, "sites": [["Y", "3f", 0.3905, 0, 0], ["Sc", "3g", 0.7726, 0, 0.5], ["Ni", "1a", 0, 0, 0], ["Te", "2d", "1/3", "2/3", 0.5]], "relaxed_in": "r²SCAN", "starting_structure": "a calculated one from the Open Quantum Materials Database"}, "ground_state": {"method": "r²SCAN", "program": "dft", "energy_above_hull_meV_per_atom": 10, "magnetic_order": "ferromagnetic", "kind_of_order_is_decided_in_this_method": false}, "notes_on_the_results": {"notes": ["The plasma frequency is 1.44 eV in the ab plane and 2.85 along c, with a root mean square of 2.02.", "The resistivity times λ is 43.4 × 10⁻¹⁶ Ω m² in the ab plane and 14.2 along c, with a harmonic mean of 25.7.", "The mean plasma frequency is 1.65 eV for the majority spin and 1.17 eV for the minority spin, which add in squares. In these sums the two spins have 0.45 and 0.65 states per eV and atom, with root-mean-square velocities of 2.37 and 1.40 × 10⁵ m/s. With one relaxation time, the current's spin polarisation is 33%, in favour of the majority spin.", "The remaining notes are on the crystal's structure and ground state.", "The magnetic order is undecided, since the lowest states are too close to rank with confidence. DFT often gives a metal weak moments that the real one lacks, so this one's may not be real."]}, "run_times": {"this_property": ["r²SCAN single point with band energies, 3 runs (9 atoms, 637 k-points, spin-polarised): from 29 s (bands at 49 k-points) to 54 s (bands at 320 k-points) on 16 vCPUs (AMD EPYC), summing to 2.0 min.", "BoltzTraP2, band interpolation and Boltzmann transport, 2 runs (9 atoms, 14 bands): 5 s (49 irreducible k-points) and 5 s (108 irreducible k-points) on 4 vCPUs (AMD EPYC).", "Together these used 33 vCPU-minutes."]}}